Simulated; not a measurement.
{"formula": "Nb5Ni", "space_group": "Cmmm", "property": "orbital make-up of the electronic states", "method": {"name": "r²SCAN, with Löwdin's projections of the states", "program": "our DFT code", "known_error": "In our tests on 61 crystals, our DFT code and VASP agreed within 0.05 eV on a centre and 1 point on a share nine times in ten, but another choice of orbitals often changes a share by 10 to 60% of itself, and typically moves a centre by 0.1 eV, or by 0.3 for an early metal's d and 0.7 for a metal's p."}, "notes": ["Our DFT code projects the states on free atoms' orbitals, made orthogonal by Löwdin's method, and our own script averages over energy, so counts and shares are approximate.", "A shell's centre is the mean energy of the middle 80% of its filled states, over all its element's atoms, and its marks are the means around their 10% and 90% points. Its count includes its share of the bonds, so a formally empty shell has one too.", "Energies are from the Fermi level, and states are counted down to −12 eV, or −17 for Nb 4d. A shell may have gaps between its marks, so its centre is a mean and needn't be a level. Weight in a distant band can pull a mark far out, and the centre too.", "Densities of states are of both spins, and are converged to about 5%, except beside narrow peaks and in dips. Those at the Fermi level are averaged over about 0.1 eV, so beside a steep edge they take in its tail.", "The rest of the states lies in shells that aren't named, such as most elements' outer s, or in no orbital, as between the atoms. Most metals' empty p shells aren't projected on, so their neighbours' counts and shares take in part of that weight."], "caution": "The crystal's structure or ground state is in some doubt; see the notes after the results.", "values": {"filled_shells": {"Nb 4d": {"electrons_per_atom": 4.3, "centre_eV": -2.01, "lower_mark_eV": -3.7, "upper_mark_eV": -0.5}, "Ni 3d": {"electrons_per_atom": 8.7, "centre_eV": -2.21, "lower_mark_eV": -3.2, "upper_mark_eV": -0.8}}, "states_at_the_fermi_level_per_eV_per_atom": 0.8, "mean_states_per_eV_per_atom_in_ranges_from_the_fermi_level": {"−1.5 to 0 eV": 1.22, "−0.3 to 0 eV": 1.06, "0 to 0.3 eV": 0.72, "0 to 1.5 eV": 1.01}, "shares_at_the_fermi_level_percent": {"Nb 4d": 72, "Ni 3d": 15, "the rest": 13}, "states_at_the_fermi_level_per_eV_per_atom_of_its_element": {"Nb 4d": 0.7, "Ni 3d": 0.72}}, "structure": {"cell": {"a": 4.523, "b": 9.904, "c": 4.515}, "sites": [["Nb", "2a", 0, 0, 0], ["Nb", "4i", 0, 0.3375, 0], ["Nb", "4j", 0, 0.1613, 0.5], ["Ni", "2c", 0.5, 0, 0.5]], "relaxed_in": "r²SCAN", "starting_structure": "a calculated one from the Alexandria database"}, "ground_state": {"method": "r²SCAN", "program": "our DFT code", "energy_above_hull_meV_per_atom": 110, "magnetic_order": "none"}, "notes_on_the_results": {"notes": ["Within 1.5 eV of the Fermi level the density of states, per eV and atom and averaged over about 0.1 eV, is highest (1.47) at −1.05 eV. Within 1.5 eV of the Fermi level it is lowest (0.69) at +0.15 eV.", "The remaining notes are on the crystal's structure and ground state.", "Another structure of this formula, one from Alexandria in space group Cmmm too but with its atoms arranged differently, lies 29 meV per atom below the crystal."]}, "run_times": {"this_property": ["Our DFT code, r²SCAN single point with density of states (6 atoms, 648 k-points, 3,840-point k-mesh for the density of states): 27 s on 16 vCPUs (Intel Xeon)."]}}